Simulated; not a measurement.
{"reaction": "GeMe3(OSiH3) → GeMe3 + OSiH3", "what": "Loss of OSiH3 from trimethyl(siloxy)germane as a radical, in the gas", "ligands": {"Me": "methyl", "OSiH3": "siloxo"}, "about": "Each species is calculated as one uncharged molecule in vacuum, in its lowest form found, whatever its form in a real solid, liquid or vapour. Molecules are chosen to fill series, and some have never been made.", "series": ["Loss of OSiH3 from MMe3(OSiH3) as a radical, in the gas", "Loss of X from GeMe3X as a radical, in the gas"], "method": {"program": "The DFT code, in Gaussian basis sets, with all electrons and scalar relativity (X2C).", "structures": "Shapes, conformers and spins were searched with the learned potential OrbMol-v2. The lowest few of each spin were then relaxed in PBE0-D3(BJ), which also gave the harmonic vibrations. That used x2c-TZVPPall on C and H, and the energies' basis on other atoms.", "energies": "Single points on those structures, each with a search for lower electronic states, in x2c-TZVPPall (quadruple zeta from K on) with added diffuse functions, and with no counterpoise correction. Open shells are unrestricted, and so is a singlet where that lowers it. Each species has the spin that is lowest in ωB97M-V, which is the main method. ωB97M(2) is a double hybrid.", "CCSD(T)": "On restricted Hartree–Fock orbitals, in x2c-TZVPPall, plus MP2's change on going to x2c-QZVPPall with added diffuse functions. Hf to Hg instead have cc-pwCVTZ-PP and cc-pwCVQZ-PP, with core potentials. The valence is correlated, with any shells just under it, and the rest is frozen. It isn't extrapolated to a complete basis.", "thermal_terms": "An ideal gas at 1 bar, of rigid rotors with PBE0-D3(BJ)'s unscaled harmonic vibrations. The entropy of modes under about 100 cm⁻¹ is damped by Grimme's formula. Only one conformer counts, so entropies and free energies of floppy molecules are rough. All the methods share these terms, and the spin–orbit shift.", "charges_and_bond_orders": "Intrinsic charges and spin populations come from the DFT code's own form of intrinsic atomic orbitals, and bond orders are Wiberg–Mayer indices in similar orbitals.", "spin_orbit_coupling": "Only degenerate radicals' first-order lowering is counted, from their PBE0 orbitals, or for a free atom from the DFT code's built-in PBE atom."}, "check_against_measurements": "This reaction counts as unchecked, as the check had too few cases like it. On 36 measured main-group bond enthalpies (nearly all to H, halogens or alkyls, and none of them to Ga or In), ωB97M-V is off by a mean of 10 kJ/mol (3.1%), and passes the marks that were set beforehand.", "check_of_the_search": "Of 139 random reactions that were searched again, with 2.5 times the effort and other random starts, 0 of 263 species and 2 of 32 saddles came out over 4 kJ/mol lower. The largest fall in a barrier was 41 kJ/mol (13%). The reaction enthalpies moved by a mean of 0.1 kJ/mol (0.04%). That leaves out 1 whose repeat hadn't ended.", "products_less_reactants": {"enthalpy_at_298_K_kJ_per_mol": {"ωB97M-V": 464.3, "PBE0-D3(BJ)": 449.6, "r²SCAN-D4": 444.1, "ωB97M(2)": 475.8, "CCSD(T)": 477.2}, "agreement": "The 5 values agree on its sign. They span 33 kJ/mol, or 7% of ωB97M-V's.", "its_parts_kJ_per_mol": {"ωB97M-V electronic energy": 476.6, "spin–orbit shift": -0.7, "PBE0-D3(BJ) zero-point energy": -13.1, "heating to 298 K": 1.6}, "PBE0-D3(BJ)_entropy_at_298_K_J_per_mol_K": 159, "ωB97M-V_Gibbs_energy_at_1_bar_kJ_per_mol": {"298 K": 417, "500 K": 382, "700 K": 348}, "D3(BJ)_dispersion's_part_of_PBE0's_value_kJ_per_mol": 10.7}, "the_broken_bond_in_PBE0-D3(BJ)": {"ligand": "OSiH3", "distances_Å": {"Ge–O": 1.794}, "bond_order": 0.73, "relaxed_force_constant_N_per_m": 333, "ligand's_intrinsic_charge_e": -0.49, "ligand's_Bader_charge_e": -0.7, "electronic_energy_to_part_the_unrelaxed_fragments_kJ_per_mol": 470, "their_relaxation_afterwards_kJ_per_mol": {"the rest": -4, "the ligand": -5}}, "ceilings_on_the_rate": {"method": "A rough ceiling, as no path was searched: the equilibrium constant, times the rate at which the two products would rejoin if every collision of hard spheres 5 Å across did so, and at most kT/h. A barrier to rejoining, a change of spin or the need to line up makes the real rate lower, perhaps by powers of ten. It's the forward rate alone, in the high-pressure limit, so a small molecule at a reactor's pressure can be far slower, and a surface far faster. The rates aren't checked against measurements, and an error of 10 kJ/mol changes one 8-fold at 300 °C. The methods share their entropies, whose error can be tenfold too, and isn't in the spread.", "200 °C": {"log10_of_the_rate_per_s": {"ωB97M-V": -32.9, "PBE0-D3(BJ)": -31.3, "r²SCAN-D4": -30.7, "ωB97M(2)": -34.2, "CCSD(T)": -34.3}, "spread_across_methods_in_powers_of_ten": 3.7, "in_ωB97M-V": {"set_by": "the products' parting", "ΔH_kJ_per_mol": 463, "log10_of_the_prefactor_of_exp(−ΔH/RT)_per_s": 18.2}}, "300 °C": {"log10_of_the_rate_per_s": {"ωB97M-V": -23.9, "PBE0-D3(BJ)": -22.6, "r²SCAN-D4": -22.1, "ωB97M(2)": -25.0, "CCSD(T)": -25.1}, "spread_across_methods_in_powers_of_ten": 3.0, "in_ωB97M-V": {"set_by": "the products' parting", "ΔH_kJ_per_mol": 462, "log10_of_the_prefactor_of_exp(−ΔH/RT)_per_s": 18.2}}, "400 °C": {"log10_of_the_rate_per_s": {"ωB97M-V": -17.6, "PBE0-D3(BJ)": -16.5, "r²SCAN-D4": -16.0, "ωB97M(2)": -18.5, "CCSD(T)": -18.6}, "spread_across_methods_in_powers_of_ten": 2.6, "in_ωB97M-V": {"set_by": "the products' parting", "ΔH_kJ_per_mol": 461, "log10_of_the_prefactor_of_exp(−ΔH/RT)_per_s": 18.2}}}, "species": [{"species": "GeMe3(OSiH3)", "name": "trimethyl(siloxy)germane", "formula": "C3H12GeOSi", "spin": "singlet", "starts_relaxed": {"by the learned potential": 24, "by DFT, until clearly higher": 3}, "in_PBE0-D3(BJ)": {"bonds_to_the_centre": [{"ligand": "Me", "count": 3, "distances_Å": {"Ge–C": 1.942}, "bond_order": 0.89, "relaxed_force_constant_N_per_m": 262, "ligand's_intrinsic_charge_e": -0.25}, {"ligand": "OSiH3", "count": 1, "distances_Å": {"Ge–O": 1.794}, "bond_order": 0.73, "relaxed_force_constant_N_per_m": 333, "ligand's_intrinsic_charge_e": -0.49}], "angles_degrees": {"C–Ge–C": [112, 113], "C–Ge–O": [104, 106, 107]}, "centre's_charge_e": {"intrinsic": 1.23, "Bader": 1.84}, "dipole_moment_D": 2.19, "highest_filled_level_eV": -7.88, "orbital_gap_eV": 7.51, "zero_point_energy_kJ_per_mol": 365.6, "entropy_at_298_K_J_per_mol_K": 447, "strongest_harmonic_infrared_bands_[cm⁻¹,km/mol]": [[835, 152], [987, 271], [1013, 313], [2172, 139], [2219, 138]], "atoms_Å": "Ge 0.000 0.000 0.000; C -0.113 0.197 1.929; H 0.878 0.112 2.377; H -0.525 1.173 2.187; H -0.754 -0.577 2.351; C 1.003 1.441 -0.827; H 0.561 2.403 -0.566; H 2.039 1.429 -0.487; H 0.988 1.331 -1.911; C 0.606 -1.755 -0.544; H 1.635 -1.923 -0.224; H 0.557 -1.841 -1.629; H -0.029 -2.523 -0.103; Si -2.918 1.097 -0.312; O -1.671 0.110 -0.645; H -2.463 2.507 -0.122; H -3.624 0.688 0.935; H -3.884 1.057 -1.439"}}, {"species": "GeMe3", "name": "trimethylgermanium", "formula": "C3H9Ge", "spin": "doublet", "⟨S²⟩_in_ωB97M-V": 0.751, "starts_relaxed": {"by the learned potential": 16, "by DFT, until clearly higher": 1}, "in_PBE0-D3(BJ)": {"bonds_to_the_centre": [{"ligand": "Me", "count": 3, "distances_Å": {"Ge–C": 1.962}, "bond_order": 0.94, "relaxed_force_constant_N_per_m": 238, "ligand's_intrinsic_charge_e": -0.24}], "angles_degrees": {"C–Ge–C": [110]}, "centre's_charge_e": {"intrinsic": 0.71, "Bader": 1.12}, "centre's_intrinsic_spin_population": 0.85, "dipole_moment_D": 0.63, "highest_filled_level_eV": -5.24, "orbital_gap_eV": 3.33, "zero_point_energy_kJ_per_mol": 285.1, "entropy_at_298_K_J_per_mol_K": 354, "strongest_harmonic_infrared_bands_[cm⁻¹,km/mol]": [[592, 64], [840, 120], [3043, 33], [3132, 24], [3158, 20]], "atoms_Å": "Ge 0.000 0.000 0.000; C 1.305 0.403 -1.408; H 0.815 0.469 -2.379; H 1.784 1.363 -1.193; H 2.074 -0.368 -1.454; C -1.364 1.409 0.058; H -0.885 2.368 0.274; H -2.096 1.201 0.838; H -1.881 1.484 -0.898; C 0.912 -0.106 1.733; H 1.391 0.853 1.950; H 1.676 -0.882 1.718; H 0.201 -0.328 2.529"}}, {"species": "OSiH3", "name": "siloxyl radical", "formula": "H3OSi", "smiles": "[O][SiH3]", "spin": "doublet", "⟨S²⟩_in_ωB97M-V": 0.754}], "run_times": ["search over shapes, conformers and spins, with the learned potential OrbMol-v2, 3 runs (5 to 18 atoms): 13 to 89 s each on 4 vCPUs (AMD EPYC).", "PBE0-D3(BJ) relaxations and vibrations, in the DFT code (18 atoms): 285 s on 8 vCPUs (AMD EPYC).", "single points in four functionals, with PBE0's charges and bond orders, in the DFT code (18 atoms): 122 s on 8 vCPUs (AMD EPYC).", "PBE0-D3(BJ) relaxations and vibrations, in the DFT code, 2 runs (5 to 13 atoms): 57 to 67 s each on 4 vCPUs (AMD EPYC).", "single points in four functionals, with PBE0's charges and bond orders, in the DFT code, 2 runs (5 to 13 atoms): 24 to 63 s each on 4 vCPUs (AMD EPYC).", "CCSD(T) in a triple-zeta basis, and MP2 in a quadruple-zeta one, in the DFT code, 2 runs (13 to 18 atoms): 96 to 155 s each on 16 vCPUs (AMD EPYC, Intel Xeon).", "CCSD(T) in a triple-zeta basis, and MP2 in a quadruple-zeta one, in the DFT code (5 atoms): 19 s on 4 vCPUs (AMD EPYC).", "PBE0-D3(BJ) single points of the two unrelaxed fragments, in the DFT code (13 atoms): 15 s on 4 vCPUs (AMD EPYC)."]}